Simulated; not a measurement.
{"material": "AlN with Zr on 6.25% of the cation sites and compensating vacancies on 2.08% of the cation sites, as a (0001) film at +3% biaxial strain", "series": ["AlN with 3 X on cation sites and 1 cation vacancy, in a cell of 48 formula units, as a film at +3% strain: the element X changes", "AlN with 3 Zr on cation sites and 1 cation vacancy, in a cell of 48 formula units, as a film: the strain changes"], "method": "Plane-wave PAW DFT in our DFT code, with static nuclei, in a neutral periodic cell of 48 formula units, Al44Zr3N48. Structures were searched with the learned potential PET-MAD, which also proposed the steps, and relaxed on r²SCAN+rVV10's forces at the k-point (¼, ¼, ¼). Values in r²SCAN, PBEsol and LDA are each relaxed again in that functional, on its own lattice, and HSE06's are single points on the r²SCAN+rVV10 structures. Energies, gaps and charges are taken on four k-points that include Γ, after a search for lower electronic states, which also tries spin in the main method, and in the others if the gap is narrow. A gap is between the last filled and the first empty level there, a defect's included. The smooth cutoff is centred at 570 eV, or 510 eV in HSE06. The film is a bulk cell with no surfaces, whose plane is held at this strain from the same composition's stress-free wurtzite phase (positive is tensile). Its height is free. The cations are in one fixed quasi-random arrangement. Coordinations are Hoppe's effective ones, with their weighted bond lengths. PET-MAD tried each compensating vacancy or guest anion on each site in turn, separately in each stress-free phase. The layered structure is the wurtzite's own cell, relaxed with each column's mean buckling held at zero, so it needn't be a minimum. Two cells' levels are lined up by the mean electrostatic potential at their N atoms. There is no vibrational, surface or interface energy.", "known_errors": ["The checks against measurements give mean differences, for r²SCAN+rVV10 unless another method is named. Our marks were set beforehand. A value's is in brackets, and changes between compositions or stresses have to be within 50% of their size, with 80% going the right way.", "The lattice constant a, against AlScN and GaScN films: 0.8% off on 13 values (mark 1%); the changes are 31% off; 9 of 9 go the right way. This met our marks.", "The ratio c/a, against AlScN, AlBN, GaScN and ZnMgO films: 0.9% off on 20 values (mark 1.5%); the changes are 33% off; 12 of 12 go the right way. This met our marks.", "The HSE06 gap, against AlScN, AlBN, AlYN and ZnMgO films: 12% off on 13 values (mark 10%); the changes are 39% off; 7 of 8 go the right way. This missed our marks.", "The dopant's share past which rock salt is lower than wurtzite, against where it first appears in films: 33% off on 4 values (mark 25%). This missed our marks. It's 49% against 35 to 40% in AlScN, 37% against 58% in ZnMgO, and 19% against 30% in AlCrN.", "Other dopants weren't checked, nor the effects of vacancies or strain.", "VASP's r²SCAN+rVV10 differs by 1% on 7 energies (of 339 meV per formula unit on average).", "In undoped crystals, on 33 energies (of 350 meV per formula unit on average), the differences from the RPA are 3% for r²SCAN+rVV10, 5% for r²SCAN, 9% for PBEsol, 6% for LDA and 4% for HSE06.", "A doped cell's stress-free phases are searched twice, the second time harder. So a lower form may remain.", "Another quasi-random arrangement of the dopants changed 36 energies between phases by 5% on average, and 27 meV per formula unit at most."], "energy_over_the_wurtzite_phase_meV_per_formula_unit": {"layered hexagonal (held flat)": {"r²SCAN+rVV10": 140.9, "r²SCAN": 149.5, "PBEsol": 111.5, "LDA": 108.6, "HSE06": 138.9, "methods_agree_on_the_sign": "yes"}}, "lowest_of_these": {"r²SCAN+rVV10": "wurtzite", "r²SCAN": "wurtzite", "PBEsol": "wurtzite", "LDA": "wurtzite", "HSE06": "wurtzite"}, "changes": {"from": "AlN with Zr on 6.25% of the cation sites and compensating vacancies on 2.08% of the cation sites, as a (0001) film at 0% biaxial strain", "the layered hexagonal (held flat) phase's energy over the wurtzite phase's, in meV per formula unit": {"r²SCAN+rVV10": -186.7, "r²SCAN": -184.1, "PBEsol": -178.9, "LDA": -186.0, "HSE06": -183.7, "methods_agree_on_the_sign": "yes"}, "the wurtzite phase's gap, in eV": {"r²SCAN+rVV10": 0.08, "r²SCAN": 0.07, "PBEsol": 0.1, "LDA": 0.11, "HSE06": 0.08, "methods_agree_on_the_sign": "yes"}, "the wurtzite phase's last filled and first empty levels, in eV": {"HSE06": [-0.06, 0.01]}}, "phases": {"wurtzite": {"search": "PET-MAD relaxed 17 starts, of which 17 kept this phase, and r²SCAN+rVV10 refined 1.", "r²SCAN+rVV10": {"a_A": 3.243, "c_A": 4.841, "c_over_a": 1.493, "mean_u": 0.3986, "least_and_most_buckling_of_a_column_A": [0.24, 0.55], "volume_per_cation_site_A3": 22.05, "by_element": {"Al": {"coordination": 4.0, "bond_A": 1.919, "bader_charge_e": 2.5}, "Zr": {"coordination": 4.1, "bond_A": 2.09, "bader_charge_e": 2.33}, "N": {"coordination": 3.9, "bond_A": 1.925, "bader_charge_e": -2.43}}, "mean_stress_in_the_plane_GPa": 11.4}, "r²SCAN": {"a_A": 3.247, "c_A": 4.853}, "PBEsol": {"a_A": 3.253, "c_A": 4.832}, "LDA": {"a_A": 3.228, "c_A": 4.79}, "gap_eV": {"r²SCAN+rVV10": 2.94, "r²SCAN": 2.94, "PBEsol": 2.53, "LDA": 2.52, "HSE06": 3.79}, "lowest_sites_found": [{"what": "cation vacancy", "bonded_sites": ["N", "N", "N", "N"], "nearest_dopant_A": 3.1}]}, "layered hexagonal (held flat)": {"r²SCAN+rVV10": {"a_A": 3.243, "c_A": 4.287, "c_over_a": 1.322, "mean_u": 0.5, "least_and_most_buckling_of_a_column_A": [0.0, 0.0], "volume_per_cation_site_A3": 19.53, "by_element": {"Al": {"coordination": 4.2, "bond_A": 1.905, "bader_charge_e": 2.53}, "Zr": {"coordination": 4.6, "bond_A": 2.065, "bader_charge_e": 2.33}, "N": {"coordination": 4.1, "bond_A": 1.913, "bader_charge_e": -2.46}}, "mean_stress_in_the_plane_GPa": -11.3}, "r²SCAN": {"a_A": 3.247, "c_A": 4.296}, "PBEsol": {"a_A": 3.253, "c_A": 4.288}, "LDA": {"a_A": 3.228, "c_A": 4.246}, "gap_eV": {"r²SCAN+rVV10": 2.97, "r²SCAN": 2.99, "PBEsol": 2.53, "LDA": 2.52, "HSE06": 3.77}, "last_filled_and_first_empty_levels'_shifts_from_the_wurtzite_phase_eV": {"HSE06": [0.17, 0.14]}}}, "r²SCAN+rVV10_structure_of_the_wurtzite_phase": {"cell_A": [[9.73, 0.0, 0.0], [0.0, 11.236, 0.0], [0.0, 0.0, 9.682]], "fractional_positions": {"Al": "0.0012 0.0033 0.0014; 0.1637 0.2534 0.0002; 0.0010 0.1667 0.2514; 0.1640 0.4182 0.2502; 0.9955 0.0005 0.5020; 0.1632 0.2563 0.5031; 0.9993 0.1681 0.7527; 0.1619 0.4201 0.7561; 0.9968 0.4985 0.0015; 0.1657 0.7473 0.0008; 0.0037 0.6652 0.2523; 0.1594 0.9122 0.2448; 0.9984 0.4987 0.5019; 0.1619 0.7456 0.5025; 0.9999 0.6658 0.7504; 0.1626 0.9157 0.7560; 0.3304 0.0008 0.0059; 0.4990 0.2482 0.0039; 0.3297 0.1725 0.2453; 0.4976 0.4111 0.2551; 0.5028 0.2487 0.4987; 0.3305 0.1652 0.7578; 0.3310 0.4993 0.0047; 0.4926 0.7565 0.9935; 0.3288 0.6674 0.2523; 0.5034 0.9158 0.2457; 0.3281 0.5023 0.4979; 0.5066 0.7444 0.5031; 0.3292 0.6706 0.7508; 0.5022 0.9161 0.7541; 0.6684 0.0008 0.0001; 0.8359 0.2511 0.0003; 0.6685 0.1651 0.2495; 0.8360 0.4091 0.2483; 0.6726 0.9989 0.5014; 0.8343 0.2494 0.5020; 0.6699 0.1618 0.7532; 0.8388 0.4180 0.7593; 0.8426 0.7588 0.9949; 0.8373 0.9190 0.2509; 0.6747 0.5024 0.4857; 0.8322 0.7497 0.5019; 0.6733 0.6693 0.7669; 0.8358 0.9177 0.7512", "Zr": "0.3316 0.9992 0.4859; 0.5033 0.4182 0.7455; 0.6679 0.6571 0.2071", "N": "0.0011 0.0021 0.1976; 0.1643 0.2525 0.1971; 0.0024 0.1658 0.4490; 0.1645 0.4187 0.4465; 0.0015 0.0012 0.6977; 0.1677 0.2520 0.7001; 0.0031 0.1645 0.9477; 0.1663 0.4197 0.9514; 0.9990 0.5011 0.1993; 0.1660 0.7478 0.1971; 0.9981 0.6648 0.4489; 0.1517 0.9086 0.4426; 0.0017 0.5017 0.6966; 0.1647 0.7531 0.6978; 0.0017 0.6673 0.9457; 0.1666 0.9155 0.9529; 0.3308 0.0007 0.2101; 0.4993 0.2461 0.2010; 0.3306 0.1799 0.4433; 0.4973 0.4159 0.4607; 0.3306 0.9980 0.7015; 0.5000 0.2333 0.6944; 0.3296 0.1635 0.9536; 0.4741 0.4034 0.9466; 0.3335 0.5007 0.2034; 0.4827 0.7556 0.1914; 0.3332 0.6695 0.4488; 0.5134 0.9097 0.4441; 0.3197 0.5087 0.6936; 0.5010 0.7497 0.7017; 0.3312 0.6668 0.9463; 0.4957 0.9232 0.9497; 0.6683 0.9977 0.1966; 0.8353 0.2438 0.1984; 0.6672 0.1641 0.4465; 0.8396 0.4117 0.4477; 0.6679 0.9969 0.6979; 0.8319 0.2476 0.6972; 0.6662 0.1657 0.9492; 0.8556 0.4046 0.9456; 0.6658 0.4818 0.2302; 0.8520 0.7576 0.1931; 0.6696 0.6699 0.4421; 0.8345 0.9169 0.4475; 0.6840 0.5105 0.6924; 0.8357 0.7528 0.7001; 0.6679 0.6930 0.9624; 0.8376 0.9236 0.9463"}}, "run_times": ["one phase's search with PET-MAD, and its r²SCAN+rVV10 relaxations in our DFT code, 2 runs (95 atoms): 582 to 1,042 s each on 4 vCPUs (AMD EPYC).", "one phase's r²SCAN+rVV10 relaxations in our DFT code as a clamped film, with starts and steps from PET-MAD (95 atoms): 166 s on 8 vCPUs (Intel Xeon).", "one route's r²SCAN+rVV10 relaxations and elastic bands in our DFT code, with starts and steps from PET-MAD (95 atoms): 517 s on 8 vCPUs (AMD EPYC 9755).", "r²SCAN+rVV10 single points in our DFT code, with a search for lower electronic states and Bader charges (95 atoms): 323 s on 8 vCPUs (AMD EPYC 9755).", "the phases, bands and saddle relaxed again in r²SCAN, in our DFT code, with steps from PET-MAD (95 atoms): 528 s on 8 vCPUs (AMD EPYC 9755).", "r²SCAN single points in our DFT code, with a search for lower electronic states (95 atoms): 192 s on 8 vCPUs (AMD EPYC 9755).", "the phases, bands and saddle relaxed again in PBEsol, in our DFT code, with steps from PET-MAD (95 atoms): 286 s on 8 vCPUs (AMD EPYC 9755).", "PBEsol single points in our DFT code, with a search for lower electronic states (95 atoms): 38 s on 8 vCPUs (AMD EPYC 9755).", "the phases, bands and saddle relaxed again in LDA, in our DFT code, with steps from PET-MAD (95 atoms): 212 s on 8 vCPUs (AMD EPYC 9755).", "LDA single points in our DFT code, with a search for lower electronic states (95 atoms): 40 s on 8 vCPUs (AMD EPYC 9755).", "HSE06 single points in our DFT code, with a search for lower electronic states (95 atoms): 24 s on one H100."]}